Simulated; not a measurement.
{"formula": "CaRuO3", "space_group": "R-3", "property": "electric field gradients and quadrupole couplings", "method": {"name": "r²SCAN", "program": "dft", "known_error": "In our tests on 74 crystals, none a known magnet or with a U, 83 quadrupole couplings lay typically 10% from the measured ones, but small ones can be far off, and in four salts with nearly degenerate d orbitals Fe's Mössbauer splittings were mostly 1.6 to 3 times too large."}, "notes": ["The gradients are for atoms at rest. Vzz is the tensor's principal value of largest size. A coupling is the size of eQVzz/h, for the isotope's tabulated quadrupole moment Q (Stone, IAEA, INDC(NDS)-0833, 2021).", "The gradients are those of the magnetic state, whose order, uneven filling of the orbitals or slight distortion can give a site a gradient or an asymmetry that the structure's symmetry forbids. Where it makes a site's atoms differ, the largest is given. An NQR line leaves out the hyperfine field of that order, which would split it.", "The remaining notes are on the crystal's structure and ground state.", "r²SCAN can choose the wrong magnetic order, or give one to a crystal that really has none."], "caution": "Some of these results are doubtful; see the notes after them.", "values": {"sites": {"Ca": {"Vzz_1e21_V_per_m2": 0.88, "asymmetry": 0.0, "isotope": "43Ca", "quadrupole_coupling_size_MHz": 0.865, "highest_NQR_line_MHz": 0.185}, "Ru": {"Vzz_1e21_V_per_m2": -17.4, "asymmetry": 0.0, "isotope": "101Ru", "quadrupole_coupling_size_MHz": 194, "highest_NQR_line_MHz": 58.2}, "O": {"Vzz_1e21_V_per_m2": -5.2, "asymmetry": 0.82, "Vzz_axis": "at 83° to its shortest bond (to Ru)", "isotope": "17O", "quadrupole_coupling_size_MHz": 3.22, "highest_NQR_line_MHz": 0.877}}}, "structure": {"cell": {"a": 5.417, "c": 14.753}, "sites": [["Ca", "6c", 0, 0, 0.1364], ["Ru", "6c", 0, 0, 0.3383], ["O", "18f", 0.013, 0.3907, 0.9262]], "relaxed_in": "r²SCAN", "starting_structure": "a calculated one from the Open Quantum Materials Database"}, "ground_state": {"method": "r²SCAN", "program": "dft", "energy_above_hull_meV_per_atom": 89, "magnetic_order": "antiferromagnetic", "kind_of_order_is_decided_in_this_method": false}, "notes_on_the_results": {"notes": ["By Löwdin's projections, O's p orbital along the axis of Vzz holds 1.74 electrons, and the two across it 1.60 each on average. These counts move charge from anions to cations, so they compare only between sites with like neighbours, and to about 0.03 electron. In our tests an imbalance of under 0.2 electron followed the gradient poorly.", "Where the asymmetry is near 1, Vzz's sign and axis say little.", "The remaining notes are on the crystal's structure and ground state.", "The crystal lies 89 meV per atom above another structure of this formula, a measured one (COD 1533864) in space group Pnma.", "The magnetic order is undecided, since the states that were compared may fill their orbitals differently.", "Without a U, the gap in r²SCAN of a compound with moments on an open d shell can be several times too narrow.", "The ground state leaves out spin–orbit coupling, which is strong on Ru, and can change or remove the moments, and with them the order and any gap."]}, "run_times": {"this_property": ["r²SCAN single point with electric field gradients (10 atoms, 7×7×7 k-mesh, spin-polarised): 19 s on 16 vCPUs (AMD EPYC).", "r²SCAN single point (10 atoms, 7×7×7 k-mesh, spin-polarised): 21 s on 16 vCPUs (AMD EPYC).", "Together these used 11 vCPU-minutes."]}}